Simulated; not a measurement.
{"formula": "Zr4Nb2C3As3", "space_group": "C2/c", "property": "plasma frequency and Fermi velocity", "method": {"name": "r²SCAN", "program": "The DFT code and BoltzTraP2 26.3.1", "known_error": "In our tests on 28 metals, its plasma frequencies missed the measured ones by 13% in the median and were mostly too high, most of all in the magnets Fe and FeSn, at 1.7 and 2.6 times the measured."}, "notes": ["BoltzTraP2 interpolated the bands from 3232 irreducible k-points. The sums over the Fermi surface are at 300 K, without spin–orbit coupling. The plasma frequency is Drude's, unscreened. All electrons are taken to have one mean free path λ, which isn't calculated. Correlations that make electrons heavier are left out."], "structure": {"cell": {"a": 10.272, "b": 5.937, "c": 12.807, "beta": 105.49}, "sites": [["Zr", "8f", 0.1173, 0.0809, 0.1015], ["Zr", "8f", 0.2149, 0.0845, 0.3985], ["Nb", "8f", 0.0536, 0.4157, 0.9078], ["C", "4c", 0.25, 0.25, 0], ["C", "8f", 0.082, 0.2541, 0.5], ["As", "4e", 0, 0.9024, 0.25], ["As", "8f", 0.1596, 0.4238, 0.2496]], "relaxed_in": "r²SCAN", "starting_structure": "a calculated one from the Open Quantum Materials Database"}, "values": {"plasma_frequency_eV": 3.06, "rms_fermi_velocity_1e5_m_per_s": 4.37, "resistivity_times_mean_free_path_1e-16_ohm_m2": 23.5, "lowest_plasma_frequency_eV": 2.36, "highest_plasma_frequency_eV": 3.36, "resistivity_times_mean_free_path_along_best_axis_1e-16_ohm_m2": 19.2, "resistivity_times_mean_free_path_along_worst_axis_1e-16_ohm_m2": 40.8}, "ground_state": {"method": "r²SCAN", "program": "dft", "energy_above_hull_meV_per_atom": 33, "magnetic_order": "none"}, "notes_on_the_results": {"notes": ["The plasma frequency is 3.36 eV along b, 3.34 along a and 2.36 normal to the ab plane, with a root mean square of 3.06. On their own k-mesh, these sums have 0.29 states per eV and atom at the Fermi level.", "The resistivity times λ is 19.2 × 10⁻¹⁶ Ω m² along b, 19.6 along a and 40.8 normal to the ab plane, with a harmonic mean of 23.5."]}, "run_times": {"this_property": ["r²SCAN single point with band energies, 13 runs (24 atoms, 144 k-points): from 17 s (bands at 57 k-points) to 2.9 min (bands at 320 k-points) on 16 vCPUs, summing to 19 min.", "BoltzTraP2, band interpolation and Boltzmann transport, 4 runs (24 atoms, 12 bands): from 2 s (57 irreducible k-points) to 8 s (1,145 irreducible k-points) on 4 vCPUs (AMD EPYC), summing to 17 s.", "BoltzTraP2, band interpolation and Boltzmann transport (24 atoms, 12 bands, 3,232 irreducible k-points): 41 s on 32 vCPUs (AMD EPYC).", "Together these used 5.5 vCPU-hours."]}}